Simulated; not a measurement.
{"formula": "Nd2Ti2O5S2", "space_group": "I4/mmm", "property": "point defect", "of": {"defect": "N on O's site", "site": ["O", "8g", 0, 0.5, 0.0958]}, "method": {"name": "r²SCAN supercell at one k-point, searched from several starting structures in PBEsol, relaxed in VASP, given its energies by single points in our DFT code, corrected for its size, and set against HSE06's band edges", "program": "VASP 6.6.1 for the supercells' structures, with our DFT code for their energies, our DFT code for the band edges and the permittivity, and pydefect 0.10.1 for the correction", "known_error": "Twenty-four acceptors' levels were 0.26 eV from measured ones on average, and mostly too deep; formation energies were 0.5 eV off for Schottky and Frenkel pairs, nearly all in halides, and a like calculation of neutral oxygen vacancies was 0.8 eV off. All those tests but the oxygen vacancies' had VASP's energies for the supercells, and not our DFT code's. The cells weren't relaxed again in our DFT code, which would usually change the energies only slightly."}, "notes": ["Charges from +1 to −1 were calculated, in a supercell of 99 atoms whose images lie 11.5 Å apart. There, at one mean-value k-point, away from Γ, VASP relaxed eleven defect structures with PBEsol, and then, with r²SCAN, the best at each charge that the defect held. A relaxation stops, often at its first step in the second functional, once it is predicted to gain under 4 meV more in the first or 8 meV in the second, and that gain is counted. One that runs out of steps may have up to 50 meV left. The size correction (after Kumagai and Oba) uses a static permittivity of 24 to 117 by axis. Of two sites it is on the one that is lowest at a charge of −1, by 0.02 eV in PBEsol. Its other charges were started only there, and on another site its levels may differ.", "Aligned by the mean electrostatic potential, HSE06's valence-band top lies 0.37 eV below r²SCAN's, and its conduction-band bottom 0.45 eV above r²SCAN's, whose gap is 1.20 eV with the supercell's settings. The 4f electrons of Nd are held in the core, so any band edge, level or trapping that they would bring is left out. Unless it is said below, a deep level stays put while those edges move, so its depth changes by that edge's shift.", "N₂ and O₂ are taken as no richer than at 1000 K and 1 bar, and all else is at 0 K.", "Only the nearest neighbours are listed, so longer bonds may be left out.", "The remaining notes are on the crystal's structure and ground state.", "Nd is calculated as trivalent, with its 4f electrons held in the core, so their moment and levels are left out. Its PAW file is pslibrary's, regenerated with an added f projector that was set by agreement with VASP.", "The gap in r²SCAN is typically 20 to 30% too narrow, by our tests."], "caution": "Some of these results are doubtful; see the notes after them.", "values": {"host_band_gap_eV": 2.03, "stable_charges": null, "transition_levels": [{"charges": "0/-1", "above_valence_band_eV": null, "below_conduction_band_eV": null}], "formation_energy_with_fermi_level_at_valence_band_top_eV": {"+1": null, "0": 2.41, "-1": 2.41}, "formation_energy_with_fermi_level_in_mid_gap_eV": 1.4, "growth_for_these_energies": {"favours_the_defect": "most", "chemical_potentials_from_elements_at_0_K_eV": {"N": -1.03, "O": -3.67}, "in_equilibrium_with": ["N₂ gas at 1000 K and 1 bar", "solid Nd₂S₃ from the Materials Project", "solid TiN from the Materials Project", "solid Nd₂O₂S from the Materials Project"]}}, "structure": {"cell": {"a": 3.847, "c": 23.306}, "sites": [["Nd", "4e", 0, 0, 0.3349], ["Ti", "4e", 0, 0, 0.0769], ["O", "2a", 0, 0, 0], ["O", "8g", 0, 0.5, 0.0958], ["S", "4e", 0, 0, 0.2032]], "relaxed_in": "r²SCAN", "starting_structure": "a measured one from the Crystallography Open Database"}, "ground_state": {"method": "r²SCAN", "program": "our DFT code", "energy_above_hull_meV_per_atom": 0, "magnetic_order_without_4f_moments": "none"}, "notes_on_the_results": {"notes": ["The formation energies and levels are from single points in our DFT code with r²SCAN, at the same k-point, on the structures that VASP relaxed: the perfect cell's and the defect's at charges of +1 and −1. The elements' energies are our DFT code's too, as the chemical potentials are. The structures, the spins, the orbitals that decide which states count and the band masses are VASP's. So are r²SCAN's own gap and band edges above. Our DFT code holds the 4f electrons of Nd in the core too, with an f projector that was set by agreement with VASP.", "It isn't known whether the defect can turn positive.", "At a charge of −1, it has 2 Ti at 1.88 Å and 2 Nd at 2.53 Å, where O had 2 Ti at 1.97 Å and 2 Nd at 2.51 Å.", "At a charge of +1 it or the atoms near it can rearrange, but the best such structure that was found didn't come out stable: it has 1 O at 1.46 Å, 2 Ti at 2.03 Å and 2 Nd at 2.57 to 2.70 Å, where O had 2 Ti at 1.97 Å and 2 Nd at 2.51 Å, and one O atom has moved 1.2 Å towards the defect's site.", "With two or more holes, this defect may have a lower structure than the search found, since the atoms around it can then bond or move in more ways than were tried. So the values that this is likeliest to change aren't given, and the others are for the structures that were found."]}, "run_times": {"this_property": ["Our DFT code, r²SCAN single point (11 atoms, 49 k-points): 8 s on 4 vCPUs (Intel Xeon).", "Our DFT code, HSE06 single point with band energies (11 atoms, 147 k-points, bands at 2 k-points): 2.1 min on 16 vCPUs (Intel Xeon).", "Our DFT code, r²SCAN single point with band energies (11 atoms, 144 k-points, bands at 4 k-points): 9 s on 4 vCPUs (Intel Xeon).", "Our DFT code, r²SCAN DFPT Γ-point phonons, permittivity and Born charges with their ground state (11 atoms, 128 k-points, 512-point k-mesh for the field's response in a reduced basis, 1,536-point k-mesh for the sum of the electric susceptibility): 11 min on 16 vCPUs (AMD EPYC).", "pydefect, finite-size charge corrections, 14 runs: 2 to 3 s each on 4 vCPUs, summing to 34 s.", "Our DFT code, r²SCAN single point, 3 runs (99 atoms, 1 k-point): from 18 s to 57 s (charged cell) on 16 vCPUs (Intel Xeon), summing to 1.9 min.", "Its runs, timed or not, include those on the perfect crystal, and any on an element, but not those behind its hull of competing phases."]}}